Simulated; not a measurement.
{"step": "C2H5* → CH3* + CH2*", "face": "Cu(111)", "about": "Part of a network of reactions for the thermal atomic layer deposition of Cu on itself. The slab was cut from the crystal at rev-vdW-DF2's lattice (a = 3.608 Å), and is 6.2 Å thick, with its lowest 50% of atoms held. In rev-vdW-DF2's tests of this slab with Cl, CO and an adatom, a finer k-mesh than the energies' moved an energy of adsorption by up to 0.02 eV (1.4%), a wider cell (where the site was the same) by 0.03 eV (2.2%), and more held layers by 0.04 eV (3.0%), where the percentages are of those energies' mean size.", "method": "Plane-wave PAW DFT in our DFT code. rev-vdW-DF2 made the structures and vibrations, from starts that learned potentials proposed, and r²SCAN+rVV10, optB88-vdW and RPBE are single points on those structures. optB88-vdW is close kin to rev-vdW-DF2, so their agreement shows little, and RPBE has no dispersion, so it binds large fragments too weakly. A star marks what is adsorbed. Each fragment is alone in its cell on a clean face, where a film that grows is crowded and rough. Energies are electronic, with no zero-point energy unless they say so. The slab is Cu64, with its lowest 32 atoms held, in a cell of 0.90 nm² by 22.5 Å, with a dipole correction. Its k-mesh is 2×2 shifted for structures and 4×4 shifted for energies, which are extrapolated from a Gaussian smearing of 0.2 eV. Each energy had a search for lower electronic states. rev-vdW-DF2's also tested for a magnet, and the other methods have spin only where it found one. Wavenumbers are with the slab held still, so by the reduced mass the stretch of a bond to one of its atoms is too low, by up to about half where that atom is much the lighter. Reactants and products are each at their lowest found, and apart, from runs that aren't among those timed here. Atoms count as bonded within 1.22 times the sum of their covalent radii plus 0.1 Å, and hollows of different stacking aren't told apart.", "search": "The learned potential PET-MAD began 18 scans and 40 guesses with the bonds half made, and refined the lowest, which it also tried at 24 other places. Another learned potential climbed from 32 copies of the lowest tops. DFT tried 2 of the lowest paths, and a lower one may exist. Moves between sites and conformers are taken to be faster than the step. One calculator jumped between all these structures, which is the likely cause of any warning on its trajectory's energy.", "known_errors": ["Against 15 barriers of small molecules on Ru, Rh, Ir and NiAl, derived from measurements (three are those of functionals that match molecular beams, one of them RPBE), the mean absolute error was 0.41 eV (46% of the mean size) in rev-vdW-DF2, 0.50 (55%) in r²SCAN+rVV10, 0.35 (39%) in optB88-vdW and 0.16 (18%) in RPBE. On average rev-vdW-DF2 put the 7 from the gas 0.56 eV (77%) too low, the 5 splittings on the surface 0.29 eV (31%) too low and the 3 recombinations 0.28 eV (22%) too high. In rev-vdW-DF2, 29 differences between them of over 0.2 eV (0.87 on average) were 58% off, and 86% had the right sign. So rev-vdW-DF2 missed our pass mark (0.2 eV and 25%, with differences under 50% off and 85% right in sign). RPBE met it. Trends between faces are barely tested. No measured case had a halogen, a precursor or a large ligand, or was on Mo or a silicide.", "A random 162 steps were searched again on PET-MAD alone, about three times as hard and from another seed. In rev-vdW-DF2 its top was over 0.1 eV lower (about 14% of a typical barrier) in 24, and that much higher in 11. Only 10 of the lower ones were converged saddles that lead to the products, and those were at most 0.5 eV lower.", "As a test of the program alone, VASP made r²SCAN+rVV10 single points on the same structures for 1099 steps of smaller fragments without spin. Its barriers differed from our DFT code's by a mean 0.004 eV (0.6% of their mean size), and by at most 0.03."], "outcome": "The top is a saddle that was converged on DFT's forces, with a negative curvature along its mode. DFT relaxations from its two sides gave the structures before and after it. Those could stop at 0.05 eV/Å, so either may be a shelf and no true minimum.", "top_above_the_reactants_eV": {"rev-vdW-DF2": 1.55, "r²SCAN+rVV10": 1.52, "optB88-vdW": 1.58, "RPBE": 1.67, "range": "0.15 eV, 9% of their mean size (0.06 eV without RPBE)"}, "reaction_energy_eV": {"rev-vdW-DF2": 1.02, "r²SCAN+rVV10": 0.8, "optB88-vdW": 1.1, "RPBE": 1.22, "range": "0.42 eV, 41% of their mean size (0.30 eV without RPBE)", "signs": "agree"}, "rates": {"about": "By transition-state theory, at kT/h over the highest in free energy of the top and the two sides, with no tunnelling, diffusion or count of equivalent paths. Where two fragments meet, a constant is per site, and is to be multiplied by both coverages. The adsorbate's atoms vibrate harmonically on a rigid slab, with imaginary modes and those under 50 cm⁻¹ raised to that, which understates the entropy of what is loosely bound.", "°C": [200, 300, 400], "forward": {"rev-vdW-DF2_zero_point_change_to_the_top_eV": -0.11, "rev-vdW-DF2_prefactor_over_the_top_at_300_°C_per_s": "3.4e+12", "log10_rate_constant_per_s": {"rev-vdW-DF2": [-2.9, -0.1, 1.8], "r²SCAN+rVV10": [-2.6, 0.1, 2.0], "optB88-vdW": [-3.2, -0.4, 1.6], "RPBE": [-4.2, -1.2, 0.9], "range": [1.6, 1.3, 1.1], "range_without_RPBE": [0.6, 0.5, 0.4]}}, "backward": {"rev-vdW-DF2_zero_point_change_to_the_top_eV": 0.06, "rev-vdW-DF2_prefactor_over_the_top_at_300_°C_per_s": "6.4e+12", "log10_rate_constant_per_s": {"rev-vdW-DF2": [6.5, 7.6, 8.3], "r²SCAN+rVV10": [4.4, 5.9, 6.9], "optB88-vdW": [7.1, 8.1, 8.7], "RPBE": [7.4, 8.3, 9.0], "range": [3.0, 2.4, 2.1], "range_without_RPBE": [2.7, 2.2, 1.8]}}}, "in_rev-vdW-DF2": {"apart": {"C2H5*": "C to 2 Cu", "CH2*": "C to 3 Cu", "CH3*": "C to 3 Cu"}, "along_the_path": {"before": {"eV_against_the_top_on_the_structures_mesh": -1.53, "parting_C1–C4_Å": 1.54, "bonded": "C to 2 Cu"}, "top": {"eV_against_the_top_on_the_structures_mesh": 0.0, "parting_C1–C4_Å": 2.34, "bonded": "C to 3 Cu; C to 1 Cu"}, "after": {"eV_against_the_top_on_the_structures_mesh": -0.47, "parting_C1–C4_Å": 3.84, "bonded": "C to 3 Cu (×2)"}}, "at_the_top": {"bonds_to_the_slab_Å": {"C1–Cu(s)": [1.96, 2.06, 2.1], "C4–Cu(s)": [2.07]}, "own_bonds_Å": {"C1–H2": 1.11, "C1–H3": 1.1, "C4–H5": 1.09, "C4–H6": 1.1, "C4–H7": 1.09}, "bader_charge_e": -0.45, "bader_charges_e": {"C1": -0.45, "H2": 0.05, "H3": 0.06, "C4": -0.18, "H5": 0.02, "H6": 0.02, "H7": 0.02}, "work_function_eV": {"clean": 5.02, "with_it": 4.47}, "d_band_centre_of_the_bonded_atoms_when_clean_eV": -2.44, "largest_move_of_a_slab_atom_Å": 0.4, "wavenumbers_cm-1": "249i 73 100 201 222 355 399 455 639 708 739 885 1113 1315 1381 1387 2904 2918 2951 3028 3086", "structure_Å": "C1 0.00 0.00 1.51; H2 -0.90 0.24 2.11; H3 0.85 0.18 2.19; C4 -0.04 -2.17 2.39; H5 0.94 -2.02 2.86; H6 -0.20 -3.24 2.21; H7 -0.85 -1.77 3.01; Cu(s) -0.02 -1.61 0.40; Cu(s) -1.29 0.71 0.02; Cu(s) 1.23 0.70 0.02"}}, "run_times": ["a search for a fragment's poses with the learned potential PET-MAD (71 atoms): 153 s on 16 vCPUs (AMD EPYC).", "a search for a step's saddles with the learned potential PET-MAD (71 atoms): 1,765 s on 16 vCPUs (Intel Xeon).", "rev-vdW-DF2 search for a saddle and its ends in our DFT code, with the learned potential PET-MAD choosing the steps (71 atoms): 908 s on 16 vCPUs (AMD EPYC).", "rev-vdW-DF2 relaxation of a slab in our DFT code (64 atoms): 33 s on 16 vCPUs (AMD EPYC).", "rev-vdW-DF2 single point on a slab in our DFT code, with a search for lower electronic states, 3 runs (64 to 71 atoms): 61 to 339 s each on 16 vCPUs (AMD EPYC, Intel Xeon).", "r²SCAN+rVV10 single point on a slab in our DFT code, with a search for lower electronic states, 2 runs (64 to 71 atoms): 156 to 459 s each on 16 vCPUs (AMD EPYC, Intel Xeon).", "optB88-vdW single point on a slab in our DFT code, with a search for lower electronic states, 2 runs (64 to 71 atoms): 51 to 74 s each on 16 vCPUs (AMD EPYC, Intel Xeon).", "RPBE single point on a slab in our DFT code, with a search for lower electronic states, 2 runs (64 to 71 atoms): 42 to 47 s each on 16 vCPUs (AMD EPYC).", "searches for saddles and their ends with a learned potential, and not DFT (71 atoms): 12 s on one shared H100.", "rev-vdW-DF2 force constants of an adsorbate by finite differences in our DFT code, 2 runs (71 atoms): 242 to 882 s each on 16 vCPUs (AMD EPYC, Intel Xeon)."]}